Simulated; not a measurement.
{"formula": "MgBe2Se3", "space_group": "Cc", "property": "spontaneous polarisation and its reversal", "method": {"name": "r²SCAN, by the Berry phase along a path from a relaxed non-polar structure, at 0 K", "program": "The DFT code, with our own scripts for that structure, the path, the branch and the barrier", "known_error": "The error of these figures isn't known, since our tests against measurement counted no such run."}, "notes": ["Of six far references that were found, DFT was given only the one that a learned potential, PET-OMat, chose after relaxing each itself. No value here is the potential's.", "References were sought only in the crystal's primitive cell. An antipolar order that needs a larger cell wasn't tried, and could lie far lower, even below the crystal.", "The search can miss a real ferroelectric, as in our tests it did NaNO₂, which reverses by turning its groups.", "The remaining notes are on the crystal's structure and ground state.", "The gap in r²SCAN is typically 20 to 30% too narrow, by our tests."], "caution": "Some of these results are doubtful; see the notes after them.", "values": {"spontaneous_polarisation_μC_per_cm2": null, "switching_barrier_upper_bound_meV_per_atom": null, "polar_well_depth_upper_bound_meV_per_atom": null, "ideal_switching_field_upper_bound_MV_per_cm": null}, "structure": {"cell": {"a": 6.624, "b": 11.589, "c": 6.565, "beta": 108.44}, "sites": [["Mg", "4a", 0, 0.0877, 0], ["Be", "4a", 0.0024, 0.4167, 0.9946], ["Be", "4a", 0.4961, 0.2431, 0.9937], ["Se", "4a", 0.3549, 0.3986, 0.0964], ["Se", "4a", 0.3594, 0.2315, 0.6274], ["Se", "4a", 0.4054, 0.0803, 0.1305]], "relaxed_in": "r²SCAN", "starting_structure": "a calculated one from the Alexandria database"}, "ground_state": {"method": "r²SCAN", "program": "dft", "energy_above_hull_meV_per_atom": 51, "magnetic_order": "none"}, "notes_on_the_results": {"notes": ["This run failed a check, so its figures are only in these notes, as calculated, and aren't given as values. The route that was found is so long and so high that it says little of the crystal's own polarisation.", "The polarisation came out as 61.3 μC/cm², along [−0.34 0 −1]. The polarisation is the change from the reference, a non-polar structure halfway to the reversed crystal, on the one branch that the Berry phase follows over 10 points of a path from there to the crystal, which are interpolated and not relaxed. It is the charge that this route carries, and one that moves other atoms, or turns whole molecules, can give another size or the opposite sign.", "Relaxed with its symmetry held, the reference has space group C2/c, and came out 288 meV per atom above the crystal.", "With its own axes and origin, it has a = 6.38 Å, b = 12.575 Å, c = 7.076 Å and beta = 113°, with Mg at 4e (0, 0.0299, 0.25), Be at 4e (0, 0.4424, 0.25), Be at 4e (0, 0.7753, 0.25), Se at 4e (0, 0.6102, 0.25) and Se at 8f (0.1726, 0.1297, 0.6007).", "From the reference to the crystal, the crystal's sites move along the polarisation by Mg +0.74, Be1 +0.77, Be2 +0.78, Se1 +1.06, Se2 −1.00 and Se3 −0.06 Å, measured from the mean of the Se atoms. The largest shift in any direction is 1.73 Å, of Se.", "Barrier to reversal: at most 422 meV per atom, at 42% of the way from the crystal to the reference. The points between the two are interpolated and not relaxed, so the hump may be far smaller or absent on a better path, and another route could be easier. Without the hump, the barrier would be the reference's own height.", "Ideal switching field: at most 134 MV/cm, from the path's steepest slope of the energy against the polarisation, with the whole crystal turning over at once. Real crystals switch at far lower fields, by moving the walls between domains, if they don't break down first.", "The path has a gap at every point that was calculated, and the reference's is 2.55 eV.", "The search found only far references, which take a large shear, or a shift of over 1.2 Å for some atom or 0.56 Å as a root mean square. A real crystal may well not switch by so long a route.", "A path with a barrier of over 300 meV per atom doesn't show that a field could reverse the crystal."]}, "run_times": {"this_property": ["The learned potential PET-OMat, screening of polarisation-switching paths (12 atoms, 6 paths): 26 s on 4 vCPUs (AMD EPYC).", "r²SCAN relaxation, 2 runs (12 atoms, 36 k-points): 10 s (2 steps) and 36 s (14 steps) on 4 vCPUs (AMD EPYC).", "r²SCAN single point (12 atoms, 180 k-points): 17 s on 4 vCPUs (AMD EPYC).", "r²SCAN single point with band energies (12 atoms, 36 k-points, bands at 98 k-points): 8 s on 16 vCPUs (AMD EPYC).", "r²SCAN single point with band energies, 2 runs (12 atoms, 36 k-points): 10 s (bands at 26 k-points) and 13 s (bands at 41 k-points) on 4 vCPUs (AMD EPYC).", "r²SCAN single point with Berry-phase polarisation, 10 runs (12 atoms, 4×4×4 k-mesh): 16 to 19 s each on 4 vCPUs (AMD EPYC), summing to 3.0 min.", "Together these used 21 vCPU-minutes."]}}